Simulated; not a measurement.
{"material": "amorphous SiO₂/largely crystalline HfO₂ with an oxide layer of 75% Nb and 25% Dy", "family": "dipole layers between amorphous silica and largely crystalline hafnia", "design": {"dopant": "Dy", "codopant": "Nb", "share": 75}, "added_cations_1e14_per_cm2": {"Dy": 1.81, "Nb": 5.44}, "method": "Learned potentials made this structure. NEP89 quenched the two films, and PET-MAD relaxed them, and then, with every mass set to 25 u, melted the middle of the stack at 5000 K, held it at 3200 K for 4.5 ps, cooled it to 1400 K in 9 ps and then to 100 K, and relaxed it. r²SCAN in our DFT code at 500 eV (PAW, Γ point, dipole correction) then relaxed it for up to 12 steps, towards 0.12 eV/Å. Atoms tagged 0 stayed where the potentials put them, and those tagged 2 moved as one body. The undoped stacks' and crystalline oxides' values were calculated beforehand in our DFT code, with the same PAW files. A threshold shift is the vacuum step of a blank, which is the same stack with a layer of HfO₂, less this stack's. The learned potential is poor for open 4f shells, so it melted Y in place of Dy, and only the DFT relaxation tells the two apart. There Dy is trivalent, with its 4f electrons held in the core, so their levels are left out of the gap.", "check_against_measurements": "This method missed its check: for six elements, differences between mean shifts were 0.32 V off, where 0.25 was allowed and predicting no change gives 0.44. That supports a large change's direction, and not its size. The other quantities are unchecked. Measured with Dy alone, in other stacks: about −0.25 V from a 1 nm cap, of which an unknown share reached the interface (Van Elshocht et al., Journal of Vacuum Science and Technology B 27, 209, 2009). No measured shift was compared for Nb.", "limits": "There is no silicon channel, gate metal or fixed charge, and the layer was put at the interface by hand. The potentials have no explicit long-range electrostatics. PET-MAD's energies favour large dipoles more than r²SCAN's do, so it probably exaggerates differences between layers. The slab's free faces can set its gap. The melt's height is fixed by an assumed volume for each oxide, which the added thickness mostly repeats.", "note": "This is one small glass. Its step scatters from glass to glass by 0.6 to 1.2 V, depending on the layer, so only the mean of many is a prediction. A state's shares are as our DFT code divides it among the atoms, and another division would give other shares.", "caution": "Some of these results are doubtful; see the notes after them.", "zero_of_the_shifts": "The blank only adds HfO₂ to HfO₂, which should shift nothing, yet its vacuum step lies 0.26 ± 0.05 V from that of the stack with no layer, for an unknown cause. So the zero of these shifts is unsure by about that much, and those from the blank were mostly more negative than the measured ones. This layer's mean shift is negative from the blank and positive from the stack with no layer, so the calculation doesn't show which way it moves a threshold.", "threshold_shift_of_all_cells_V": {"mean": -0.151, "standard_error": 0.07, "cells": 128, "mean_from_the_stack_with_no_layer": 0.113}, "r2SCAN": {"vacuum_step_hafnia_less_silica_eV": -2.167, "slab_gap_eV": 2.976, "highest_filled_state_shares": {"O": 0.93, "Si": 0.04, "Hf": 0.01, "Nb": 0.0, "Dy": 0.01}, "lowest_empty_state_shares": {"O": 0.31, "Si": 0.01, "Hf": 0.07, "Nb": 0.61, "Dy": 0.0}, "threshold_shift_V": -0.219, "largest_force_left_eV_per_angstrom": 0.509, "dopants": {"Dy": {"effective_coordination_number": 4.45, "oxygen_bond_angstrom": 2.251, "share_of_its_oxygens_on_Si": 0.82, "share_of_its_oxygens_on_Hf": 0.18}, "Nb": {"effective_coordination_number": 5.11, "oxygen_bond_angstrom": 1.959, "share_of_its_oxygens_on_Si": 0.29, "share_of_its_oxygens_on_Hf": 0.65}}, "Si_O_Si_bridges": 38, "oxygens_on_one_Si": 20, "O_O_bonds": 0}, "structure_from_the_learned_potentials": {"cell_angstrom": [10.5, 10.5, 30.0], "elements": "O Si Si Si O O O Si O O O Si Si O Si O Si Si Si O Si O O Si O O O Si Si O O O O O Si O O Si O O Si O O O O Si O O Si O O O O Si O Si O O O Si Si O O Si O O O O O O O O Hf O O Hf O O O O Hf O O Hf Hf O Hf O O O Hf O Hf O O O O O Hf O Hf O O O Hf O O Hf O O Hf Hf O O Hf O O O O Hf Hf O O O O Hf O Hf O O Hf O O O Hf O O O Hf O Hf O O Hf Nb O Dy O O O O O O O Nb Nb O Nb O Nb O O O Dy O O O O Nb O", "tags": "11100011111001000110111001011001110001011000001100101011000001110010000121212211121221122211111221212111221211112122221122111122221211222222112111111111111111111111111111", "positions_angstrom": [[4.063, 3.578, 12.874], [3.631, 4.386, 11.524], [6.341, 7.432, 9.409], [1.159, 3.825, 6.189], [6.919, 7.622, 6.205], [6.469, 1.469, 6.426], [10.277, 4.262, 10.186], [0.466, 4.607, 11.636], [9.252, 1.152, 12.976], [7.528, 2.486, 10.817], [3.971, 10.327, 11.604], [8.874, 3.632, 6.514], [10.361, 4.846, 8.69], [8.38, 0.503, 16.619], [3.841, 4.795, 5.993], [1.033, 4.197, 7.776], [7.846, 0.888, 7.104], [7.165, 1.084, 10.154], [4.663, 10.032, 10.11], [4.77, 3.497, 5.594], [5.889, 6.185, 12.012], [9.99, 0.693, 10.509], [7.644, 10.417, 11.239], [8.081, 8.376, 7.089], [1.217, 0.791, 8.426], [0.43, 8.097, 17.237], [1.856, 8.238, 7.607], [1.99, 8.311, 17.916], [0.605, 10.407, 9.651], [8.982, 2.022, 6.808], [10.392, 9.069, 9.058], [4.312, 5.843, 11.635], [5.436, 8.606, 10.097], [10.169, 0.329, 18.587], [2.26, 1.358, 7.323], [3.602, 4.779, 7.592], [3.718, 9.927, 8.816], [9.165, 0.066, 11.777], [2.317, 4.683, 5.4], [0.37, 6.23, 11.894], [2.355, 10.263, 12.239], [7.567, 8.204, 8.648], [1.594, 2.268, 6.174], [10.159, 4.002, 5.563], [4.715, 6.122, 5.671], [6.066, 3.047, 6.477], [0.416, 7.297, 14.756], [5.578, 0.834, 9.95], [0.318, 7.854, 8.082], [0.245, 6.421, 8.856], [1.66, 9.943, 10.801], [8.157, 9.908, 6.547], [2.655, 9.132, 13.326], [4.162, 3.597, 8.534], [10.228, 3.773, 12.786], [0.293, 6.657, 16.225], [7.372, 3.883, 5.953], [3.384, 2.216, 8.135], [7.768, 0.681, 8.689], [3.17, 9.232, 7.44], [5.41, 7.195, 6.681], [4.123, 3.772, 10.114], [6.707, 6.356, 10.57], [6.578, 8.934, 15.936], [5.585, 6.609, 8.196], [2.811, 0.039, 6.547], [2.038, 4.334, 11.5], [9.612, 7.793, 6.961], [8.996, 4.578, 7.837], [4.389, 8.449, 6.749], [5.712, 3.369, 8.049], [1.469, 5.572, 16.45], [4.298, 0.049, 24.171], [6.852, 3.83, 15.732], [5.77, 0.05, 22.786], [5.956, 8.938, 19.433], [3.005, 8.807, 24.543], [8.29, 7.049, 22.592], [7.542, 10.493, 19.107], [9.753, 9.045, 20.602], [9.013, 9.357, 17.63], [8.294, 3.55, 22.593], [8.045, 7.946, 18.752], [4.298, 3.55, 24.174], [6.882, 5.303, 23.077], [4.295, 8.795, 20.71], [0.279, 2.183, 18.055], [5.765, 7.051, 22.784], [0.199, 1.8, 24.594], [0.198, 8.801, 24.596], [6.174, 1.729, 19.131], [1.862, 5.254, 20.971], [8.624, 3.783, 20.394], [5.841, 8.9, 17.408], [8.932, 2.467, 15.018], [3.045, 0.051, 22.585], [5.446, 8.799, 24.599], [4.777, 3.146, 19.638], [9.55, 3.55, 24.174], [4.97, 7.039, 19.15], [1.632, 5.304, 23.072], [4.821, 0.311, 19.568], [6.512, 5.836, 17.685], [9.384, 3.518, 18.079], [1.635, 1.802, 23.07], [0.514, 7.053, 22.781], [5.86, 7.629, 12.663], [6.885, 1.8, 23.079], [3.898, 2.92, 15.559], [9.938, 2.214, 20.313], [4.75, 6.804, 16.851], [8.743, 7.378, 20.538], [5.77, 3.551, 22.787], [6.915, 5.291, 20.827], [1.634, 8.802, 23.069], [0.519, 0.052, 22.78], [0.196, 5.302, 24.596], [5.443, 5.301, 24.6], [9.486, 5.514, 20.268], [2.905, 3.633, 20.43], [9.548, 7.051, 24.173], [8.296, 0.044, 22.593], [4.004, 5.003, 17.928], [1.971, 3.222, 18.566], [4.286, 5.23, 20.74], [8.998, 0.396, 20.506], [3.043, 3.552, 22.59], [9.553, 0.048, 24.173], [8.256, 5.303, 24.547], [8.259, 1.802, 24.548], [3.231, 6.977, 20.528], [3.003, 5.306, 24.543], [7.126, 3.709, 18.882], [7.327, 1.863, 20.873], [6.883, 8.801, 23.077], [3.038, 7.06, 22.587], [0.517, 3.553, 22.781], [3.006, 1.803, 24.542], [4.295, 7.052, 24.172], [5.446, 1.8, 24.599], [2.678, 4.035, 16.736], [1.896, 8.884, 21.014], [8.256, 8.8, 24.55], [8.021, 4.669, 17.058], [7.247, 1.612, 15.624], [6.394, 4.901, 12.93], [4.82, 9.119, 13.524], [6.167, 1.77, 17.168], [9.743, 9.148, 12.304], [6.319, 10.292, 15.039], [2.013, 7.156, 19.021], [8.52, 6.653, 13.356], [2.318, 9.778, 18.618], [8.124, 8.532, 16.041], [5.633, 5.032, 19.363], [10.021, 7.417, 13.081], [0.159, 0.105, 15.208], [2.986, 10.275, 20.398], [5.593, 7.821, 15.263], [0.225, 1.585, 14.366], [4.45, 5.407, 15.363], [2.328, 1.614, 20.794], [6.312, 2.244, 13.948], [8.053, 3.247, 12.726], [1.618, 1.042, 13.006], [7.067, 8.579, 21.03], [9.367, 5.982, 16.509], [1.034, 2.541, 16.163], [5.113, 3.818, 14.442], [3.119, 7.962, 16.825]]}, "structure_after_r2SCAN": {"cell_angstrom": [10.5, 10.5, 30.0], "elements": "O Si Si Si O O O Si O O O Si Si O Si O Si Si Si O Si O O Si O O O Si Si O O O O O Si O O Si O O Si O O O O Si O O Si O O O O Si O Si O O O Si Si O O Si O O O O O O O O Hf O O Hf O O O O Hf O O Hf Hf O Hf O O O Hf O Hf O O O O O Hf O Hf O O O Hf O O Hf O O Hf Hf O O Hf O O O O Hf Hf O O O O Hf O Hf O O Hf O O O Hf O O O Hf O Hf O O Hf Nb O Dy O O O O O O O Nb Nb O Nb O Nb O O O Dy O O O O Nb O", "tags": "11100011111001000110111001011001110001011000001100101011000001110010000121212211121221122211111221212111221211112122221122111122221211222222112111111111111111111111111111", "positions_angstrom": [[4.047, 3.589, 12.752], [3.629, 4.39, 11.413], [6.339, 7.465, 9.364], [1.159, 3.825, 6.189], [6.919, 7.622, 6.205], [6.469, 1.469, 6.426], [10.168, 4.306, 10.214], [0.527, 4.713, 11.566], [9.279, 1.195, 13.092], [7.581, 2.633, 10.602], [4.042, 10.313, 11.574], [8.874, 3.632, 6.514], [10.361, 4.846, 8.69], [8.782, 0.281, 15.855], [3.841, 4.795, 5.993], [1.033, 4.197, 7.776], [7.846, 0.888, 7.104], [7.157, 1.18, 10.106], [4.706, 10.065, 10.074], [4.77, 3.497, 5.594], [5.757, 6.265, 11.838], [10.05, 0.676, 10.61], [7.627, 10.607, 11.267], [8.081, 8.376, 7.089], [1.217, 0.791, 8.426], [1.321, 8.103, 16.638], [1.856, 8.238, 7.607], [2.946, 8.482, 17.041], [0.61, 10.399, 9.656], [8.982, 2.022, 6.808], [10.392, 9.069, 9.058], [4.225, 5.876, 11.423], [5.483, 8.655, 10.038], [10.953, 0.2, 17.851], [2.26, 1.358, 7.323], [3.602, 4.779, 7.592], [3.718, 9.927, 8.816], [9.132, 0.101, 11.843], [2.317, 4.683, 5.4], [0.31, 6.316, 11.801], [2.457, 10.266, 12.121], [7.567, 8.204, 8.648], [1.594, 2.268, 6.174], [10.159, 4.002, 5.563], [4.715, 6.122, 5.671], [6.066, 3.047, 6.477], [0.81, 7.153, 14.314], [5.574, 0.903, 9.917], [0.318, 7.854, 8.082], [0.245, 6.421, 8.856], [1.699, 9.883, 10.75], [8.157, 9.908, 6.547], [2.627, 9.26, 13.326], [4.162, 3.597, 8.534], [10.448, 3.763, 12.737], [0.975, 6.597, 15.812], [7.372, 3.883, 5.953], [3.384, 2.216, 8.135], [7.768, 0.681, 8.689], [3.17, 9.232, 7.44], [5.41, 7.195, 6.681], [4.204, 3.676, 10.11], [6.736, 6.407, 10.525], [7.382, 8.784, 15.194], [5.585, 6.609, 8.196], [2.811, 0.039, 6.547], [2.05, 4.424, 11.254], [9.612, 7.793, 6.961], [8.996, 4.578, 7.837], [4.389, 8.449, 6.749], [5.712, 3.369, 8.049], [2.218, 5.632, 16.016], [5.361, 0.019, 23.414], [7.326, 3.789, 14.969], [6.833, 0.02, 22.029], [6.967, 8.903, 18.729], [4.068, 8.777, 23.786], [9.353, 7.018, 21.834], [8.441, 10.479, 18.401], [10.8, 8.966, 19.994], [9.879, 9.381, 16.713], [9.356, 3.519, 21.836], [9.117, 7.978, 17.967], [5.361, 3.52, 23.416], [7.945, 5.272, 22.32], [5.312, 8.768, 19.973], [1.138, 2.067, 17.478], [6.828, 7.021, 22.027], [1.262, 1.769, 23.837], [1.261, 8.771, 23.839], [7.138, 1.651, 18.459], [2.913, 5.309, 20.18], [9.672, 3.743, 19.615], [6.86, 8.906, 16.743], [9.46, 2.675, 15.118], [4.107, 0.021, 21.828], [6.509, 8.768, 23.842], [5.842, 3.058, 19.132], [10.613, 3.519, 23.417], [6.065, 6.96, 18.503], [2.694, 5.274, 22.315], [5.762, 0.272, 18.857], [7.205, 5.557, 16.917], [10.336, 3.489, 17.557], [2.698, 1.772, 22.313], [1.577, 7.023, 22.024], [5.57, 7.68, 12.493], [7.948, 1.77, 22.322], [4.478, 2.698, 15.265], [10.947, 2.064, 19.608], [5.466, 6.697, 16.393], [9.793, 7.337, 19.762], [6.833, 3.521, 22.03], [8.009, 5.218, 20.063], [2.697, 8.772, 22.312], [1.582, 0.021, 22.023], [1.259, 5.271, 23.839], [6.506, 5.271, 23.842], [10.553, 5.465, 19.6], [3.945, 3.666, 19.657], [10.611, 7.02, 23.416], [9.359, 0.014, 21.836], [4.678, 4.852, 17.73], [2.8, 3.072, 17.991], [5.391, 5.242, 20.188], [9.947, 0.269, 19.777], [4.105, 3.522, 21.832], [10.616, 0.018, 23.416], [9.319, 5.272, 23.79], [9.322, 1.772, 23.791], [4.282, 6.935, 19.768], [4.065, 5.276, 23.786], [8.068, 3.575, 18.12], [8.344, 1.828, 20.156], [7.946, 8.77, 22.32], [4.101, 7.03, 21.83], [1.58, 3.522, 22.024], [4.069, 1.773, 23.785], [5.358, 7.022, 23.415], [6.509, 1.77, 23.842], [3.408, 4.078, 16.277], [2.94, 8.799, 20.224], [9.319, 8.77, 23.792], [8.838, 4.352, 16.262], [7.749, 1.529, 14.932], [6.339, 4.946, 12.644], [4.742, 9.058, 13.758], [6.789, 1.73, 16.495], [9.528, 9.09, 12.307], [6.808, 10.105, 14.394], [3.438, 7.262, 17.984], [8.636, 6.097, 13.334], [3.201, 9.907, 17.831], [8.966, 8.402, 15.03], [6.63, 4.923, 18.729], [9.868, 7.341, 13.098], [0.613, 0.321, 15.137], [3.98, 10.265, 19.648], [6.444, 7.506, 14.839], [0.631, 1.772, 14.14], [4.8, 5.247, 15.144], [3.358, 1.583, 20.084], [6.622, 2.166, 13.352], [8.214, 3.638, 12.303], [1.782, 1.169, 12.735], [8.137, 8.557, 20.28], [10.093, 5.881, 16.221], [1.691, 2.74, 15.552], [5.493, 3.652, 14.024], [4.004, 8.273, 15.814]]}, "notes_on_the_results": {"known_limit": "Where our DFT code holds a lanthanide's 4f shell in the core, it uses pslibrary's PAW files with an added f projector. That projector was set by agreement with VASP, so a repeat in VASP isn't wholly independent. "}, "run_times": ["melt and quench of 2 cells with the learned potential PET-MAD, 64 runs (170 atoms): 2,602 to 6,623 s each on 4 vCPUs (AMD EPYC, Intel Xeon).", "r²SCAN relaxation in our DFT code, 128 runs (170 atoms): 112 to 731 s each on 16 vCPUs (AMD EPYC, Intel Xeon).", "HSE06 single point in our DFT code, 4 runs (170 atoms): 587 to 910 s each on 16 vCPUs (AMD EPYC, Intel Xeon)."]}